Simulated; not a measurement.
{"material": "amorphous Al₀.₈Hf₀.₂O₁.₆ on monolayer WS₂", "family": "amorphous insulators on monolayer channels", "design": {"channel": "WS2", "host": "Al", "guest": "Hf", "share": 0.2, "nitrogen": 0}, "what": "one periodic stack of amorphous Al₀.₈Hf₀.₂O₁.₆ and monolayer WS₂, with two interfaces", "formula": "Al40Hf10W12H8O84S24", "method": "A stack is periodic, with one perfect trigonal prismatic sheet of 12 formula units between the two faces of a film of the insulator. The film was melted and quenched alone by the learned potential PET-MAD, with every mass set to 25 u, and four hydrogens on each face, which extra anions balance (two H₂O in an oxide). Restraints kept it within 21 Å, the anions apart, and each hydrogen on an anion near its face. That potential, with D3's dispersion, laid the sheet on the film and set the stack's height. Then r²SCAN+rVV10 relaxed its atoms for up to about eight steps at Γ, and r²SCAN at one other k-point lined up the sheet and the film's middle by the potentials at their atoms. The insulator's edges are medians over 6 cells of the glass alone, which PET-MAD quenched and r²SCAN relaxed. They are from PBE0 with 1/ε∞ of exact exchange, in one snapshot of PET-MAD's zero-point and 300 K vibrations. The sheet is cut from the 2H crystal, as r²SCAN+rVV10 relaxes that. Its edges are the free sheet's in HSE06, each moved as spin–orbit coupling moves r²SCAN's. The code is our DFT code, but for the crystal, the spin–orbit shifts and the glass's ε∞, which are VASP's.", "check_against_measurements": {"summary": "This method failed its check, against 20 barriers for holes by photoemission on MoS₂ and WS₂ of one or more layers. A change of insulator was 1.31 eV off (root mean square), where 0.5 was allowed and predicting no change gives 1.28. The values were 1.0 eV off, and the worst, one each of TiO₂ and ZnO, 2.5 eV. Three changes of channel on silica were 0.95 eV off, against 0.57. Six conduction edges by internal photoemission were from 0.4 eV too low to 1.4 eV too high. These figures are from before hydrogen was tethered to the anions in the melt. The channel's gap, which the barrier for electrons subtracts, is unchecked, as are the density, the permittivity and the bonds.", "properties": {}}, "caveats": ["The barriers rest on the dipoles of the film's faces, which the potential and the assumed amount of hydrogen set, and the standard errors leave that out. The potential feels no long-range field, and nothing keeps a film unpolarised. So a stack's barriers are for the film's middle, between faces whose own can differ by 2 eV. An insulator that is grown on a sheet may meet it quite differently, and its screening of the sheet's gap isn't included.", "A stack has a gap if r²SCAN gives it over 0.3 eV at its one k-point. The others are averaged in, and the mean is unsound if they are the majority.", "By our own rule, a cell is partly crystallised if its cations' strongest Bragg peak is over half a perfect crystal's. Glassy ones have 0.15 to 0.4 of it, and some lie between.", "The hybrid's gaps of these glasses can miss those of real films by about 2 eV either way. Silica's is 9.9 eV against a measured 8.9 (Afanas'ev and Stesmans, 2000).", "The quick quench leaves defects in some films, such as molecules of water, or silicon with under four anions."], "against_photoemission": "This very pair wasn't compared. In the check's Al₂O₃ on monolayer WS₂, the barrier for holes is 0.32 eV above one group's measured value. This design may miss by another amount.", "this_stack": {"electron_barrier_ev": 1.585, "hole_barrier_ev": 3.402, "r2scan_gap_at_one_k_point_ev": 2.428}, "mean_of_all_stacks": {"electron_barrier_ev": 1.955, "hole_barrier_ev": 3.032, "percent_with_a_gap": 100.0}, "partly_crystallised": false, "strongest_bragg_peak_of_the_cations": 0.177, "closest_pair_across_without_hydrogen": {"atoms": "S–O", "angstrom": 2.98}, "hydrogens_on_no_anion": 0, "oxygens_with_two_or_more_hydrogens": 0, "quench_ps": 14.1, "structure_from_learned_potential": {"lattice_angstrom": [[10.97, 0.0, 0.0], [-5.485, 9.5, 0.0], [0.0, 0.0, 23.686]], "sites_fractional": [["W", 0.1736, 0.6686, 0.0698], ["S", 0.8402, 0.3352, 0.0035], ["S", 0.8411, 0.3378, 0.135], ["W", 0.3411, 0.0029, 0.0703], ["S", 0.0076, 0.67, 0.004], ["S", 0.0071, 0.6687, 0.1357], ["W", 0.1752, 0.169, 0.0696], ["S", 0.8408, 0.8362, 0.0042], ["S", 0.8397, 0.8347, 0.1357], ["W", 0.3406, 0.5026, 0.0695], ["S", 0.007, 0.1685, 0.0038], ["S", 0.0093, 0.1698, 0.1347], ["W", 0.5074, 0.8359, 0.0702], ["S", 0.1741, 0.503, 0.0034], ["S", 0.1738, 0.502, 0.1355], ["W", 0.5077, 0.3364, 0.0696], ["S", 0.1752, 0.0019, 0.0046], ["S", 0.1737, 0.0029, 0.1362], ["W", 0.6731, 0.6685, 0.0696], ["S", 0.3407, 0.3358, 0.0034], ["S", 0.3409, 0.3365, 0.1353], ["W", 0.8405, 0.0021, 0.0704], ["S", 0.507, 0.6697, 0.0038], ["S", 0.5073, 0.6699, 0.1352], ["W", 0.6743, 0.1695, 0.07], ["S", 0.341, 0.8362, 0.0042], ["S", 0.3402, 0.8357, 0.1358], ["W", 0.8399, 0.5029, 0.0693], ["S", 0.508, 0.1689, 0.0043], ["S", 0.5077, 0.1702, 0.136], ["W", 0.0074, 0.8357, 0.0703], ["S", 0.6734, 0.5027, 0.0033], ["S", 0.6737, 0.5032, 0.1356], ["W", 0.0077, 0.3366, 0.0694], ["S", 0.6737, 0.0017, 0.0049], ["S", 0.6749, 0.0035, 0.1363], ["O", 0.4949, 0.3634, 0.317], ["O", 0.9719, 0.4592, 0.789], ["Hf", 0.7133, 0.5154, 0.3466], ["O", 0.1332, 0.3861, 0.4312], ["Hf", 0.2868, 0.3454, 0.7815], ["O", 0.3459, 0.2568, 0.8341], ["Al", 0.7292, 0.0014, 0.8364], ["Al", 0.3231, 0.0427, 0.6338], ["O", 0.9602, 0.9329, 0.5452], ["O", 0.0861, 0.3217, 0.7143], ["Al", 0.6879, 0.3957, 0.4713], ["O", 0.0222, 0.7621, 0.7267], ["O", 0.3032, 0.7438, 0.7993], ["O", 0.5583, 0.0532, 0.7856], ["Al", 0.0512, 0.0864, 0.5099], ["O", 0.0042, 0.6966, 0.4777], ["O", 0.9381, 0.5073, 0.6251], ["O", 0.1248, 0.9982, 0.8764], ["O", 0.1889, 0.1511, 0.7235], ["O", 0.3667, 0.0163, 0.5641], ["O", 0.7298, 0.1747, 0.3251], ["O", 0.7069, 0.7162, 0.719], ["O", 0.2944, 0.8592, 0.6659], ["O", 0.6839, 0.3152, 0.8366], ["O", 0.4581, 0.544, 0.2511], ["Hf", 0.0708, 0.7106, 0.6513], ["Al", 0.7791, 0.1043, 0.4966], ["O", 0.8166, 0.4617, 0.2901], ["Al", 0.8626, 0.7398, 0.7528], ["Al", 0.985, 0.5896, 0.5351], ["O", 0.6457, 0.8604, 0.7881], ["O", 0.4561, 0.7754, 0.7197], ["O", 0.9672, 0.188, 0.5111], ["O", 0.279, 0.4142, 0.3475], ["O", 0.1288, 0.9505, 0.6499], ["O", 0.7069, 0.6666, 0.296], ["O", 0.5957, 0.0579, 0.4899], ["Al", 0.4636, 0.246, 0.3719], ["O", 0.3241, 0.7739, 0.4634], ["O", 0.419, 0.0629, 0.8829], ["Hf", 0.6441, 0.1111, 0.3966], ["Al", 0.2937, 0.8483, 0.526], ["Hf", 0.3801, 0.9191, 0.7476], ["O", 0.8375, 0.1559, 0.7881], ["Al", 0.4732, 0.7613, 0.4396], ["O", 0.7924, 0.4907, 0.5342], ["Al", 0.1028, 0.3576, 0.3579], ["O", 0.9217, 0.2447, 0.2433], ["Al", 0.7262, 0.5542, 0.5911], ["O", 0.0205, 0.4409, 0.3286], ["Hf", 0.0466, 0.6519, 0.308], ["O", 0.4631, 0.5629, 0.791], ["Al", 0.1198, 0.9655, 0.7326], ["O", 0.6813, 0.0728, 0.889], ["O", 0.9262, 0.0219, 0.654], ["O", 0.7863, 0.0424, 0.4259], ["O", 0.6567, 0.531, 0.4423], ["O", 0.8784, 0.7138, 0.6199], ["O", 0.9613, 0.9188, 0.7756], ["O", 0.4375, 0.0772, 0.3777], ["Al", 0.6406, 0.8375, 0.7091], ["O", 0.5193, 0.2538, 0.5006], ["Al", 0.9606, 0.9006, 0.6138], ["O", 0.1446, 0.2696, 0.6116], ["O", 0.4714, 0.3872, 0.7267], ["Al", 0.3203, 0.422, 0.4219], ["Al", 0.0049, 0.3511, 0.482], ["O", 0.0036, 0.1756, 0.3428], ["O", 0.6462, 0.3218, 0.3972], ["O", 0.1896, 0.4573, 0.8129], ["Al", 0.7939, 0.4182, 0.7853], ["O", 0.0817, 0.2039, 0.8164], ["Al", 0.9243, 0.0319, 0.3905], ["O", 0.6686, 0.4284, 0.6463], ["Al", 0.7772, 0.342, 0.6417], ["Al", 0.1425, 0.5899, 0.8207], ["Hf", 0.032, 0.8268, 0.4193], ["O", 0.9048, 0.6405, 0.3744], ["O", 0.2007, 0.2528, 0.2549], ["O", 0.0907, 0.6583, 0.8758], ["Hf", 0.088, 0.4246, 0.6235], ["Hf", 0.3728, 0.7165, 0.642], ["O", 0.4429, 0.1093, 0.6937], ["Al", 0.0145, 0.3132, 0.7854], ["Al", 0.7067, 0.1412, 0.7414], ["O", 0.2318, 0.1818, 0.5256], ["Al", 0.8026, 0.0776, 0.6293], ["O", 0.5878, 0.7622, 0.4962], ["O", 0.2051, 0.6751, 0.2608], ["O", 0.1744, 0.809, 0.3683], ["O", 0.1401, 0.7382, 0.5693], ["O", 0.26, 0.9646, 0.463], ["O", 0.0561, 0.4712, 0.5375], ["Al", 0.552, 0.5818, 0.4838], ["O", 0.9104, 0.9791, 0.2528], ["O", 0.0429, 0.0258, 0.4403], ["Al", 0.5447, 0.1349, 0.5441], ["O", 0.6936, 0.0191, 0.6897], ["O", 0.4874, 0.7493, 0.8814], ["O", 0.8914, 0.2593, 0.6352], ["Al", 0.3373, 0.8995, 0.4062], ["O", 0.7607, 0.5634, 0.7777], ["O", 0.8221, 0.2911, 0.4662], ["Al", 0.5895, 0.1449, 0.8599], ["O", 0.3458, 0.2603, 0.4176], ["Al", 0.022, 0.1534, 0.2664], ["Al", 0.8794, 0.8292, 0.2876], ["O", 0.739, 0.0057, 0.5628], ["O", 0.6513, 0.1996, 0.6014], ["O", 0.385, 0.2366, 0.6212], ["O", 0.5915, 0.7807, 0.6323], ["Al", 0.5089, 0.2915, 0.6774], ["O", 0.5036, 0.8956, 0.3902], ["O", 0.9886, 0.7644, 0.2671], ["O", 0.7436, 0.3093, 0.7192], ["Al", 0.8591, 0.3261, 0.2945], ["Al", 0.3523, 0.3844, 0.2865], ["O", 0.9058, 0.8768, 0.3611], ["O", 0.2487, 0.9771, 0.7817], ["O", 0.1688, 0.5974, 0.673], ["O", 0.3682, 0.4432, 0.4957], ["O", 0.3128, 0.525, 0.6091], ["Al", 0.3335, 0.1522, 0.4768], ["Al", 0.4631, 0.7216, 0.8089], ["O", 0.8503, 0.9599, 0.8725], ["O", 0.4223, 0.8173, 0.5676], ["Al", 0.0852, 0.1819, 0.6766], ["Al", 0.0084, 0.0313, 0.8347], ["Al", 0.5924, 0.8358, 0.5618], ["O", 0.4598, 0.6034, 0.4174], ["Al", 0.3015, 0.0852, 0.8463], ["Al", 0.5952, 0.5502, 0.7543], ["O", 0.5738, 0.5393, 0.5599], ["Hf", 0.346, 0.3691, 0.5739], ["H", 0.414, 0.5986, 0.2423], ["H", 0.8432, 0.1722, 0.2222], ["H", 0.6143, 0.6333, 0.2753], ["H", 0.2548, 0.7466, 0.2328], ["H", 0.0969, 0.9023, 0.8872], ["H", 0.0129, 0.5953, 0.8992], ["H", 0.8451, 0.9623, 0.9132], ["H", 0.4517, 0.8001, 0.9001]]}, "structure_after_r2scan": {"lattice_angstrom": [[10.97, 0.0, 0.0], [-5.485, 9.5, 0.0], [0.0, 0.0, 23.686]], "sites_fractional": [["W", 0.261, 0.7035, 0.068], ["S", 0.9281, 0.3715, 0.0004], ["S", 0.9279, 0.3729, 0.1326], ["W", 0.4279, 0.0375, 0.0676], ["S", 0.0961, 0.7057, 0.0018], ["S", 0.0939, 0.7034, 0.1341], ["W", 0.261, 0.2037, 0.0678], ["S", 0.9287, 0.8698, 0.0016], ["S", 0.9279, 0.8696, 0.134], ["W", 0.4277, 0.5366, 0.0678], ["S", 0.0943, 0.2033, 0.0012], ["S", 0.0937, 0.2039, 0.1334], ["W", 0.594, 0.8696, 0.0678], ["S", 0.2616, 0.5375, 0.0013], ["S", 0.2605, 0.536, 0.134], ["W", 0.5942, 0.3704, 0.0673], ["S", 0.2611, 0.0372, 0.002], ["S", 0.2618, 0.0378, 0.1345], ["W", 0.7611, 0.7036, 0.0677], ["S", 0.4272, 0.37, 0.0012], ["S", 0.4279, 0.3699, 0.134], ["W", 0.9284, 0.0366, 0.068], ["S", 0.5945, 0.7034, 0.0015], ["S", 0.5945, 0.7034, 0.1342], ["W", 0.7614, 0.2048, 0.0668], ["S", 0.4274, 0.8702, 0.0016], ["S", 0.4276, 0.8704, 0.1341], ["W", 0.9278, 0.5383, 0.067], ["S", 0.594, 0.2039, 0.001], ["S", 0.5953, 0.2044, 0.1337], ["W", 0.0951, 0.8708, 0.0682], ["S", 0.7606, 0.5374, 0.0009], ["S", 0.761, 0.5369, 0.1338], ["W", 0.0941, 0.3706, 0.0671], ["S", 0.7621, 0.0363, 0.0022], ["S", 0.7611, 0.0377, 0.1334], ["O", 0.4759, 0.35, 0.3187], ["O", 0.9501, 0.4648, 0.7825], ["Hf", 0.6925, 0.4985, 0.3481], ["O", 0.1148, 0.3749, 0.4329], ["Hf", 0.2591, 0.3417, 0.7777], ["O", 0.3276, 0.2568, 0.8279], ["Al", 0.6454, 0.9212, 0.8571], ["Al", 0.2964, 0.0354, 0.6334], ["O", 0.9383, 0.9215, 0.5451], ["O", 0.0834, 0.3305, 0.7134], ["Al", 0.6752, 0.3804, 0.4723], ["O", 0.9965, 0.7596, 0.7274], ["O", 0.277, 0.7443, 0.7997], ["O", 0.5315, 0.0499, 0.7867], ["Al", 0.0311, 0.076, 0.5104], ["O", 0.9898, 0.686, 0.4783], ["O", 0.9181, 0.5002, 0.6276], ["O", 0.0964, 0.0123, 0.8747], ["O", 0.1565, 0.1425, 0.7215], ["O", 0.3495, 0.0098, 0.565], ["O", 0.7102, 0.1594, 0.3242], ["O", 0.6831, 0.7115, 0.7193], ["O", 0.2724, 0.8563, 0.6655], ["O", 0.6704, 0.3101, 0.8389], ["O", 0.4385, 0.5336, 0.2533], ["Hf", 0.048, 0.7067, 0.6524], ["Al", 0.7595, 0.0934, 0.4957], ["O", 0.7978, 0.4459, 0.292], ["Al", 0.8366, 0.7344, 0.7547], ["Al", 0.9677, 0.5806, 0.5364], ["O", 0.6183, 0.8513, 0.7886], ["O", 0.4302, 0.7646, 0.7212], ["O", 0.9463, 0.1776, 0.5103], ["O", 0.2599, 0.3987, 0.3491], ["O", 0.1019, 0.9419, 0.6491], ["O", 0.6875, 0.6513, 0.2977], ["O", 0.5778, 0.051, 0.4882], ["Al", 0.4423, 0.2302, 0.373], ["O", 0.303, 0.7599, 0.4638], ["O", 0.3951, 0.0684, 0.8826], ["Hf", 0.6198, 0.0929, 0.3948], ["Al", 0.2735, 0.8398, 0.5256], ["Hf", 0.3561, 0.9219, 0.7476], ["O", 0.831, 0.1695, 0.7824], ["Al", 0.4503, 0.7444, 0.4395], ["O", 0.7763, 0.4826, 0.5352], ["Al", 0.0844, 0.3445, 0.3597], ["O", 0.911, 0.2327, 0.244], ["Al", 0.7064, 0.5452, 0.5904], ["O", 0.0007, 0.426, 0.3304], ["Hf", 0.0252, 0.6362, 0.3101], ["O", 0.436, 0.5553, 0.7886], ["Al", 0.0904, 0.9606, 0.7339], ["O", 0.646, 0.0559, 0.8912], ["O", 0.8924, 0.0136, 0.653], ["O", 0.7667, 0.0317, 0.4253], ["O", 0.6381, 0.514, 0.4433], ["O", 0.8541, 0.705, 0.6203], ["O", 0.9313, 0.9143, 0.777], ["O", 0.4148, 0.0607, 0.3767], ["Al", 0.6191, 0.8346, 0.71], ["O", 0.5054, 0.2449, 0.5043], ["Al", 0.9308, 0.8933, 0.6146], ["O", 0.1205, 0.2625, 0.6112], ["O", 0.4473, 0.3863, 0.7217], ["Al", 0.3014, 0.4068, 0.4233], ["Al", 0.987, 0.3438, 0.484], ["O", 0.9864, 0.163, 0.344], ["O", 0.6247, 0.303, 0.3978], ["O", 0.1688, 0.4646, 0.8113], ["Al", 0.7683, 0.4107, 0.7846], ["O", 0.0629, 0.2095, 0.8162], ["Al", 0.9046, 0.019, 0.3911], ["O", 0.6449, 0.4106, 0.6419], ["Al", 0.7587, 0.3333, 0.6442], ["Al", 0.1129, 0.5906, 0.8177], ["Hf", 0.0104, 0.8138, 0.42], ["O", 0.8837, 0.6271, 0.376], ["O", 0.1863, 0.235, 0.2575], ["O", 0.0544, 0.6519, 0.8728], ["Hf", 0.0708, 0.4223, 0.6276], ["Hf", 0.3512, 0.7138, 0.642], ["O", 0.4168, 0.1031, 0.6933], ["Al", 0.9962, 0.32, 0.7829], ["Al", 0.6859, 0.1333, 0.7453], ["O", 0.2113, 0.1706, 0.5271], ["Al", 0.7605, 0.0766, 0.6277], ["O", 0.5666, 0.749, 0.4959], ["O", 0.1901, 0.6613, 0.2663], ["O", 0.1524, 0.7968, 0.3696], ["O", 0.1214, 0.73, 0.5707], ["O", 0.2458, 0.9546, 0.4652], ["O", 0.0377, 0.462, 0.5401], ["Al", 0.5338, 0.5683, 0.4843], ["O", 0.8924, 0.9651, 0.2542], ["O", 0.0233, 0.014, 0.4409], ["Al", 0.5296, 0.1225, 0.5458], ["O", 0.6598, 0.0112, 0.6907], ["O", 0.482, 0.7585, 0.8738], ["O", 0.8771, 0.2539, 0.6429], ["Al", 0.3158, 0.885, 0.4067], ["O", 0.7329, 0.5556, 0.7776], ["O", 0.8046, 0.2887, 0.4686], ["Al", 0.566, 0.1385, 0.8599], ["O", 0.3295, 0.2471, 0.4206], ["Al", 0.0071, 0.1385, 0.2683], ["Al", 0.8595, 0.8137, 0.2885], ["O", 0.7176, 0.9932, 0.5613], ["O", 0.648, 0.1779, 0.6017], ["O", 0.364, 0.229, 0.6206], ["O", 0.568, 0.7756, 0.6334], ["Al", 0.4876, 0.2847, 0.6775], ["O", 0.4802, 0.8779, 0.3896], ["O", 0.9682, 0.7475, 0.2683], ["O", 0.7072, 0.2978, 0.7199], ["Al", 0.842, 0.3106, 0.2946], ["Al", 0.3352, 0.3719, 0.2878], ["O", 0.8849, 0.8634, 0.3618], ["O", 0.2225, 0.9742, 0.7818], ["O", 0.1499, 0.598, 0.6753], ["O", 0.3484, 0.4315, 0.497], ["O", 0.2922, 0.5208, 0.6111], ["Al", 0.3192, 0.1422, 0.481], ["Al", 0.4254, 0.7094, 0.7995], ["O", 0.8172, 0.9469, 0.8779], ["O", 0.4043, 0.8116, 0.5666], ["Al", 0.0495, 0.174, 0.6759], ["Al", 0.9682, 0.0349, 0.8332], ["Al", 0.572, 0.8226, 0.5616], ["O", 0.4412, 0.588, 0.4177], ["Al", 0.2741, 0.0862, 0.8462], ["Al", 0.5698, 0.544, 0.7531], ["O", 0.5548, 0.5332, 0.5604], ["Hf", 0.322, 0.3608, 0.5756], ["H", 0.3936, 0.5887, 0.2469], ["H", 0.8389, 0.1656, 0.2187], ["H", 0.5947, 0.6195, 0.2773], ["H", 0.2467, 0.7392, 0.2417], ["H", 0.0637, 0.9232, 0.8937], ["H", 0.9665, 0.588, 0.8906], ["H", 0.8326, 0.9867, 0.9159], ["H", 0.4234, 0.7544, 0.9047]]}, "definitions": "The barrier for holes is the channel's valence edge less the insulator's, and that for electrons is the insulator's conduction edge less the channel's. By our own rule, the glass's valence edge passes over one filled level for every 20 anions, which in oxides usually puts it 0.2 to 0.7 eV under the highest, and with nitrogen can put it further. Its conduction edge passes over up to as many empty levels that are spread over fewer than ten atoms.", "run_times": ["r²SCAN and HSE06 on the channel in our DFT code, 2 runs (3 to 12 atoms): 22 to 28 s each on 16 vCPUs (AMD EPYC, Intel Xeon).", "melt, quench and vibrations of the glass with PET-MAD, 6 runs (117 atoms): 940 to 1,363 s each on 4 vCPUs (Intel Xeon).", "r²SCAN relaxation of the glass in our DFT code, 6 runs (117 atoms): 84 to 136 s each on 16 vCPUs (AMD EPYC).", "levels of the glass in our DFT code, once with HSE06 and twice with dielectric-dependent PBE0, 6 runs (117 atoms): 218 to 411 s each on 16 vCPUs (AMD EPYC).", "melt and quench of the film with PET-MAD, 16 runs (142 atoms): 1,001 to 2,588 s each on 4 vCPUs (AMD EPYC, Intel Xeon).", "relaxation of the sheet on the film with PET-MAD and D3, 16 runs (178 atoms): 310 to 1,304 s each on 4 vCPUs (AMD EPYC, Intel Xeon).", "r²SCAN+rVV10 relaxation of the stack in our DFT code, 16 runs (178 atoms): 63 to 173 s each on 16 vCPUs (AMD EPYC, Intel Xeon)."]}